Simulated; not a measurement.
{"formula": "YSc2Mg8", "space_group": "C2/m", "property": "Bader charges", "method": {"name": "r²SCAN, with Bader's analysis of the density", "program": "our DFT code", "known_error": "In our tests on over 100 crystals, our DFT code's and VASP's mean charges of an element differed by 0.01 e in the median, and by about 0.3 e at most, in perchlorates, where our DFT code's match a calculation with all the electrons."}, "notes": ["Sites are numbered by element in the order of the structure's list, and are given only where an element's atoms differ by 0.05 e or more.", "A Bader charge is not an oxidation state: in a salt it's usually smaller, and in an alloy it also counts how the atoms share the space.", "Our own script averages the atoms' charges, and gives any maximum of the density on a bond between two like atoms of a non-metal or metalloid to those atoms.", "Electrons between the atoms, as in an electride, count as an atom's unless the density has a maximum there."], "caution": "The crystal's structure or ground state is in some doubt; see the notes after the results.", "structure": {"cell": {"a": 14.943, "b": 5.122, "c": 7.829, "beta": 119.15}, "sites": [["Y", "2a", 0, 0, 0], ["Sc", "4i", 0.2722, 0, 0.3758], ["Mg", "4i", 0.0928, 0, 0.4696], ["Mg", "4i", 0.1874, 0, 0.9086], ["Mg", "4i", 0.3596, 0, 0.8183], ["Mg", "4i", 0.4604, 0, 0.2733]], "relaxed_in": "r²SCAN", "starting_structure": "a calculated one from the Alexandria database"}, "values": {"mean_charges_e": {"Y": 0.85, "Sc": 0.84, "Mg": -0.32}, "charges_of_unlike_sites_e": {"Mg1": -0.67, "Mg2": -0.1, "Mg3": -0.75, "Mg4": 0.26}, "mean_basin_volumes_Å3": {"Y": 23.9, "Sc": 19.2, "Mg": 24.9}}, "ground_state": {"method": "r²SCAN", "program": "our DFT code", "energy_above_hull_meV_per_atom": 49, "magnetic_order": "none", "kind_of_order_is_decided_in_this_method": false}, "notes_on_the_results": {"notes": ["The remaining notes are on the crystal's structure and ground state.", "The magnetic order is undecided, since the lowest states are too close to rank with confidence."]}, "run_times": {"this_property": ["Our DFT code, r²SCAN single point with Bader charges (11 atoms, 400 k-points): 16 s on 16 vCPUs (AMD EPYC)."]}}